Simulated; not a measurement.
{"guest": "Zr", "face": "Mo(110)", "about": "Zr in place of Mo, from the face inwards. That bears on whether it gathers at the face of a growing film of Mo, or is buried in it. The face was cut from the crystal with a = 3.15 Å.", "method": "Plane-wave PAW DFT in VASP 6.6.1, with its usual datasets at 450 eV. rev-vdW-DF2 made the structures, from the proposals of the learned potential PET-MAD. RPBE, BEEF-vdW and r²SCAN+rVV10 are single points on those, with all lengths scaled to each one's own lattice. The face is an ideal one, in a small cell with no other defect, and energies are electronic unless they say otherwise. The slab is Mo48, 11.1 Å thick with its lowest 16 atoms held, in a cell of 0.56 nm² by 24.6 Å. Its k-mesh is 3×3 for structures and 5×5 for energies, which are extrapolated from a Gaussian smearing of 0.2 eV, and have a dipole correction. The slab's runs have no spin, and each state was tested for a magnet from one start in rev-vdW-DF2. Against rev-vdW-DF2's, lengths are +0.9% in RPBE, +0.6% in BEEF-vdW, +0.0% in r²SCAN+rVV10. The guest is counted from solid Zr, and the atom that it replaces from solid Mo.", "search": "One Mo atom was replaced in each of 3 of its planes. At each site, PET-MAD relaxed 32 starts up to 1.5 Å off the site, and DFT the lowest one or two that stayed within 2.4 Å of it and left the other atoms on theirs. Any structure in which whole planes of the film had slid was set aside, even if lower, since these values are for the unfaulted film. The guest may be lower between the atoms, on top of the face, or where a neighbour has filled the site, none of which is sought here, and nor is any barrier.", "known_errors": ["Our check against measurements, mostly quoted ones, had only lone atoms in pure metals, with no halogen and only two on a lattice site. It added the interstitials' zero-point energies. For the deepest H's energy against the enthalpy of solution in the bulk, in 14 cases (H), rev-vdW-DF2 was off by a mean 0.11 eV (24% of their mean size), and by 21% in the changes between them, which met our mark. The first figure is 42% in RPBE, 52% in BEEF-vdW and 23% in r²SCAN+rVV10. For the face's state against the deepest, beside the enthalpy of segregation, in 15 cases (C, S, Si and H), rev-vdW-DF2 was off by a mean 0.29 eV (23% of their mean size), and by 56% in the changes between them, which missed our mark. The first figure is 25% in RPBE, 25% in BEEF-vdW and 30% in r²SCAN+rVV10. Those on a lattice site were off by 0.70 eV (50%) and 0.75 eV (79%), against measurements that we had marked beforehand as weak.", "In random samples, the differences between a case's states and tops moved by a mean 0.01 eV (1% of their mean size) and at most 0.10 eV, in 174 cases, with two more k-points each way in rev-vdW-DF2. Lone atoms' formation energies then moved by a mean 0.01 eV (1% of their mean size) and at most 0.14 eV, in 171 cases. The Bader charges' grid wasn't tested.", "Our DFT code, a second code with its own datasets, differed on the energies between states and tops by a mean 0.02 eV (1% of their mean size) and at most 0.14 eV, in 122 cases, and in r²SCAN+rVV10 by a mean 0.02 eV (1% of their mean size) and at most 0.15 eV, in 122 cases. It didn't repeat the formation energies.", "On lattice sites, a larger slab moved those differences in rev-vdW-DF2 by a mean 0.11 eV (13% of their mean size) and at most 0.53 eV, in 18 cases, and the formation energies by a mean 0.09 eV (5% of their mean size) and at most 0.59 eV, in 20 cases.", "Between the atoms, a larger slab moved those differences in rev-vdW-DF2 by a mean 0.08 eV (4% of their mean size) and at most 0.37 eV, in 9 cases, and the formation energies by a mean 0.05 eV (4% of their mean size) and at most 0.20 eV, in 9 cases.", "With three times the starts, on the same potential, 1 of 119 states and 1 of 15 tops were new or over 0.05 eV lower."], "sites": [{"site_under_the_outermost_atoms_Å": 0.0, "the_guest_lies": "in the site", "formation_energy_eV": {"rev-vdW-DF2": -1.15, "RPBE": -1.03, "BEEF-vdW": -1.06, "r²SCAN+rVV10": -1.2, "range": "0.17 eV, 15% of their mean size", "signs": "agree"}, "energy_over_that_at_4.4_Å_eV": {"rev-vdW-DF2": -0.9, "RPBE": -0.84, "BEEF-vdW": -0.83, "r²SCAN+rVV10": -0.99, "range": "0.16 eV, 18% of their mean size", "signs": "agree"}, "in_rev-vdW-DF2": {"move_off_the_site_Å": 0.34, "height_over_the_clean_face's_outermost_atoms_Å": 0.34, "nearest_neighbours_Å": {"Mo": [2.83, 2.83, 2.83, 2.83, 2.94, 2.94, 3.17, 3.17, 3.29, 3.29]}, "bader_charge_e": 0.95, "largest_move_of_a_film_atom_Å": 0.09, "it_and_its_neighbours_Å": "Zr 0.00 0.00 0.34; Mo 0.01 2.81 -0.01; Mo 2.65 0.95 -0.01; Mo -0.01 -2.81 -0.01; Mo -2.65 -0.95 -0.01; Mo 1.29 -0.91 -2.14; Mo -1.29 0.91 -2.14; Mo -2.57 1.82 -0.01; Mo 2.57 -1.82 -0.01; Mo 1.27 1.80 -2.11; Mo -1.27 -1.80 -2.11"}}, {"site_under_the_outermost_atoms_Å": 2.1, "the_guest_lies": "in the site", "formation_energy_eV": {"rev-vdW-DF2": -0.18, "RPBE": -0.11, "BEEF-vdW": -0.16, "r²SCAN+rVV10": -0.12, "range": "0.07 eV, 49% of their mean size", "signs": "agree"}, "energy_over_that_at_4.4_Å_eV": {"rev-vdW-DF2": 0.07, "RPBE": 0.08, "BEEF-vdW": 0.07, "r²SCAN+rVV10": 0.09, "range": "0.02 eV, of values near zero", "signs": "agree"}, "in_rev-vdW-DF2": {"move_off_the_site_Å": 0.0, "height_over_the_clean_face's_outermost_atoms_Å": -2.12, "nearest_neighbours_Å": {"Mo": [2.74, 2.74, 2.77, 2.77, 2.77, 2.77, 2.78, 2.78, 3.11, 3.11, 3.17, 3.17, 3.18, 3.18]}, "bader_charge_e": 1.04, "largest_move_of_a_film_atom_Å": 0.1, "it_and_its_neighbours_Å": "Zr 0.00 0.00 -2.12; Mo -1.34 0.94 0.07; Mo 1.34 -0.94 0.07; Mo 2.61 0.93 -2.11; Mo 0.01 2.77 -2.11; Mo -2.61 -0.93 -2.11; Mo -0.01 -2.77 -2.11; Mo 1.30 -0.92 -4.39; Mo -1.31 0.92 -4.39; Mo 1.30 1.84 0.02; Mo -1.30 -1.84 0.02; Mo 2.59 -1.83 -2.10; Mo -2.59 1.83 -2.10; Mo 1.30 1.83 -4.37; Mo -1.30 -1.83 -4.37"}}, {"site_under_the_outermost_atoms_Å": 4.4, "the_guest_lies": "in the site", "formation_energy_eV": {"rev-vdW-DF2": -0.25, "RPBE": -0.2, "BEEF-vdW": -0.23, "r²SCAN+rVV10": -0.21, "range": "0.05 eV, 22% of their mean size", "signs": "agree"}, "in_rev-vdW-DF2": {"move_off_the_site_Å": 0.03, "height_over_the_clean_face's_outermost_atoms_Å": -4.34, "nearest_neighbours_Å": {"Mo": [2.77, 2.77, 2.77, 2.77, 2.79, 2.79, 2.79, 2.79, 3.17, 3.17, 3.17, 3.17, 3.18, 3.18]}, "bader_charge_e": 1.05, "largest_move_of_a_film_atom_Å": 0.08, "it_and_its_neighbours_Å": "Zr 0.00 0.00 -4.34; Mo -0.01 -2.77 -4.35; Mo 2.61 0.93 -4.35; Mo 0.01 2.77 -4.35; Mo -2.61 -0.93 -4.35; Mo 1.31 -0.93 -6.62; Mo -1.31 0.93 -6.62; Mo 1.31 -0.92 -2.06; Mo -1.31 0.92 -2.06; Mo -1.29 -1.82 -6.59; Mo 1.29 1.82 -6.59; Mo 2.59 -1.83 -4.35; Mo -2.59 1.83 -4.35; Mo -1.30 -1.83 -2.08; Mo 1.29 1.83 -2.08"}}], "run_times": ["rev-vdW-DF2 single points on a crystal at several volumes in VASP, 2 runs (1 to 2 atoms): 289 to 353 s each on 16 vCPUs (AMD EPYC, Intel Xeon).", "RPBE single points on a crystal at several volumes in VASP, 2 runs (1 to 2 atoms): 25 to 52 s each on 16 vCPUs (AMD EPYC, Intel Xeon).", "BEEF-vdW single points on a crystal at several volumes in VASP, 2 runs (1 to 2 atoms): 356 to 420 s each on 16 vCPUs (AMD EPYC, Intel Xeon).", "r²SCAN+rVV10 single points on a crystal at several volumes in VASP, 2 runs (1 to 2 atoms): 94 to 272 s each on 16 vCPUs (AMD EPYC).", "a search with the learned potential PET-MAD, 4 runs (48 atoms): 31 to 82 s each on 16 vCPUs (AMD EPYC, Intel Xeon).", "rev-vdW-DF2 relaxation of a slab in VASP, with the learned potential PET-MAD choosing the steps, 5 runs (48 atoms): 912 to 1,263 s each on 16 vCPUs (AMD EPYC).", "rev-vdW-DF2 single point on a slab in VASP, with Bader's charges by critic2, 4 runs (48 atoms): 687 to 1,016 s each on 16 vCPUs (AMD EPYC).", "RPBE, BEEF-vdW and r²SCAN+rVV10 single points on a slab in VASP, 4 runs (48 atoms): 3,624 to 5,379 s each on 16 vCPUs (AMD EPYC, Intel Xeon).", "rev-vdW-DF2 test for spin in VASP, 4 runs (48 atoms): 1,052 to 1,898 s each on 16 vCPUs (AMD EPYC, Intel Xeon)."]}